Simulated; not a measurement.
{"formula": "Cr3Ti(PO4)6", "space_group": "P1", "property": "band gap", "method": {"name": "HSE06, without phonons or spin–orbit coupling", "program": "dft", "known_error": "In our tests on 44 magnetic insulators of 3d metals, HSE06 missed the measured gap, mostly an edge of absorption, by 0.7 eV on average, and was usually too wide."}, "notes": ["The least direct gap is taken within one spin.", "HSE06's band edges were sought on its k-mesh, at points where the ground state's bands lie at or near their edges, and where its own levels pointed to a narrower gap. So a place that symmetry doesn't fix is usually taken from those bands, and is only rough.", "HSE06 can hold up moments and open a false gap in a compound that is really a metal, as many with one d electron or a mixed valence are.", "Coordinates of k are in the reciprocal axes of the conventional cell.", "The remaining notes are on the crystal's structure and ground state.", "r²SCAN+U can choose the wrong magnetic order, or give one to a crystal that really has none.", "With a U, an order of the d orbitals can distort a crystal far more than it really does."], "caution": "The crystal's structure or ground state is in some doubt; see the notes after the results.", "structure": {"cell": {"a": 8.248, "b": 8.262, "c": 8.586, "alpha": 118.35, "beta": 90.34, "gamma": 119.78}, "sites": [["Cr", "1a", 0, 0, 0], ["Cr", "1a", 0.2189, 0.4371, 0.6523], ["Cr", "1a", 0.7203, 0.4444, 0.1627], ["Ti", "1a", 0.5037, 0.0067, 0.5069], ["P", "1a", 0.102, 0.9402, 0.3344], ["P", "1a", 0.3265, 0.9405, 0.8319], ["P", "1a", 0.3935, 0.4976, 0.3352], ["P", "1a", 0.6131, 0.5067, 0.8287], ["P", "1a", 0.8381, 0.23, 0.3302], ["P", "1a", 0.8933, 0.2244, 0.8343], ["O", "1a", 0.0385, 0.4017, 0.485], ["O", "1a", 0.0409, 0.915, 0.1496], ["O", "1a", 0.0477, 0.3945, 0.8], ["O", "1a", 0.09, 0.1197, 0.4946], ["O", "1a", 0.1222, 0.8875, 0.8503], ["O", "1a", 0.237, 0.2822, 0.1553], ["O", "1a", 0.3057, 0.9837, 0.3603], ["O", "1a", 0.3357, 0.7475, 0.8009], ["O", "1a", 0.341, 0.9656, 0.6676], ["O", "1a", 0.386, 0.689, 0.3616], ["O", "1a", 0.3905, 0.4782, 0.5021], ["O", "1a", 0.4035, 0.4524, 0.7947], ["O", "1a", 0.4874, 0.1525, 0.0139], ["O", "1a", 0.5949, 0.5449, 0.3063], ["O", "1a", 0.623, 0.3257, 0.6685], ["O", "1a", 0.6684, 0.5301, 0.012], ["O", "1a", 0.6847, 0.0653, 0.3712], ["O", "1a", 0.7, 0.0454, 0.6759], ["O", "1a", 0.7597, 0.728, 0.8492], ["O", "1a", 0.7683, 0.3635, 0.3157], ["O", "1a", 0.8586, 0.0972, 0.1433], ["O", "1a", 0.8601, 0.3527, 0.0167], ["O", "1a", 0.9561, 0.7203, 0.3166], ["O", "1a", 0.9704, 0.0995, 0.8607]], "relaxed_in": "r²SCAN+U (U = 1 eV on Cr and 1.4 eV on Ti)", "starting_structure": "a calculated one from the Alexandria database"}, "values": {"band_gap_eV": 1.15, "gap_type": "indirect, but nearly direct", "valence_top_at": "zone-boundary point k = (0.5, −0.5, 0.5)", "conduction_bottom_at": "near k = (0.19, −0.64, 0.22)", "least_direct_gap_eV": 1.18, "least_direct_gap_at": "near k = (0.19, −0.53, 0.22)", "sizes_of_the_largest_moments_within_atomic_spheres_μB": {"Cr": 1.71}}, "ground_state": {"method": "r²SCAN+U", "program": "dft", "energy_above_hull_meV_per_atom": 75, "band_gap_eV": 0.19, "magnetic_order": "ferromagnetic"}, "notes_on_the_results": {"notes": ["Both edges belong to the majority spin.", "The remaining notes are on the crystal's structure and ground state.", "The crystal's relaxation moved far from the starting structure.", "The crystal's relaxation began in space group R3 with 34 atoms in the primitive cell, and didn't keep that symmetry."]}, "run_times": {"this_property": ["HSE06 single point with band energies, 2 runs (34 atoms, 3×3×3 k-mesh, spin-polarised): 2.1 min (bands at 14 k-points) and 2.4 min (bands at 15 k-points) on 32 vCPUs (AMD EPYC)."]}}